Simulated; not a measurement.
{"formula": "Ni2Rh6Pd", "space_group": "C2/m", "property": "band gap", "method": {"name": "HSE06, without phonons or spin–orbit coupling", "program": "dft", "known_error": "In our tests HSE06 closed several narrow gaps, of up to 0.3 eV, and an optical one of 0.75 eV. A zero can also be false where the real crystal has a lower symmetry."}, "notes": ["The remaining notes are on the crystal's structure and ground state.", "r²SCAN can give a metal moments that are too large, or that the real one lacks, and can choose the wrong order."], "values": {"band_gap_eV": 0.0}, "structure": {"cell": {"a": 11.345, "b": 3.756, "c": 5.953, "beta": 108.87}, "sites": [["Ni", "4i", 0.4454, 0, 0.663], ["Rh", "4i", 0.1089, 0, 0.6571], ["Rh", "4i", 0.2246, 0, 0.3372], ["Rh", "4i", 0.3321, 0, 0.0011], ["Pd", "2a", 0, 0, 0]], "relaxed_in": "r²SCAN", "starting_structure": "a calculated one from the Alexandria database"}, "ground_state": {"method": "r²SCAN", "program": "dft", "energy_above_hull_meV_per_atom": 62, "band_gap_eV": 0.0, "magnetic_order": "ferromagnetic"}, "notes_on_the_results": {"notes": ["Neither spin has a gap at the Fermi level in HSE06."]}, "run_times": {"this_property": ["HSE06 single point with band energies (9 atoms, 135 k-points, bands at 16 k-points, spin-polarised): 99 s on 16 vCPUs (AMD EPYC).", "HSE06 single point (9 atoms, 135 k-points, spin-polarised): 82 s on 16 vCPUs (AMD EPYC).", "Together these used 48 vCPU-minutes."]}}